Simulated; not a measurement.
{"formula": "La2CrN3", "space_group": "Immm", "property": "plasma frequency and Fermi velocity", "method": {"name": "r²SCAN", "program": "The DFT code and BoltzTraP2 26.3.1", "known_error": "In our tests on 28 metals, its plasma frequencies missed the measured ones by 13% in the median and were mostly too high, most of all in the magnets Fe and FeSn, at 1.7 and 2.6 times the measured."}, "notes": ["BoltzTraP2 interpolated the bands from 826 irreducible k-points. The sums over the Fermi surface are at 300 K, without spin–orbit coupling. The plasma frequency is Drude's, unscreened. All electrons are taken to have one mean free path λ, which isn't calculated. Correlations that make electrons heavier are left out.", "These are the figures of the magnetic order that is given, and can change much with that order.", "The remaining notes are on the crystal's structure and ground state.", "r²SCAN can give a metal moments that are too large, or that the real one lacks, and can choose the wrong order."], "caution": "Some of these results are doubtful; see the notes after them.", "structure": {"cell": {"a": 3.661, "b": 3.81, "c": 13.162}, "sites": [["La", "4i", 0, 0, 0.349], ["Cr", "2a", 0, 0, 0], ["N", "2d", 0.5, 0, 0.5], ["N", "4i", 0, 0, 0.16]], "relaxed_in": "r²SCAN", "starting_structure": "a guess, made by putting other elements into another crystal's structure, and relaxing or resizing it with learned potentials"}, "values": {"plasma_frequency_eV": 1.87, "rms_fermi_velocity_1e5_m_per_s": 3.11, "resistivity_times_mean_free_path_1e-16_ohm_m2": 45.1, "lowest_plasma_frequency_eV": 0.52, "highest_plasma_frequency_eV": 3.16, "resistivity_times_mean_free_path_along_best_axis_1e-16_ohm_m2": 16.1, "resistivity_times_mean_free_path_along_worst_axis_1e-16_ohm_m2": 488}, "ground_state": {"method": "r²SCAN", "program": "dft", "energy_above_hull_meV_per_atom": 43, "magnetic_order": "antiferromagnetic"}, "notes_on_the_results": {"notes": ["The plasma frequency is 3.16 eV along b, 0.56 along c and 0.52 along a, with a root mean square of 1.87. On their own k-mesh, these sums have 0.21 states per eV and atom at the Fermi level.", "The resistivity times λ is 16.1 × 10⁻¹⁶ Ω m² along b, 468 along a and 488 along c, with a harmonic mean of 45.1.", "Its free electrons move almost only along one direction. Such a metal often opens a gap by a Peierls distortion, which needs a larger cell or less symmetry than the relaxation allows.", "The remaining notes are on the crystal's structure and ground state.", "Another structure of this formula, one from Alexandria in space group Cmce, lies 23 meV per atom below the crystal."]}, "run_times": {"this_property": ["r²SCAN single point with band energies, 5 runs (12 atoms, 525 k-points, spin-polarised): from 22 s (bands at 299 k-points) to 63 s (bands at 320 k-points) on 16 vCPUs, summing to 3.3 min.", "BoltzTraP2, band interpolation and Boltzmann transport, 3 runs (12 atoms, 6 bands): from 3 s (121 irreducible k-points) to 6 s (826 irreducible k-points) on 4 vCPUs (AMD EPYC), summing to 12 s.", "Together these used 54 vCPU-minutes."]}}